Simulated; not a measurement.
{"formula": "Rb4AuH3", "space_group": "Pmmm", "property": "effective masses", "method": {"name": "r²SCAN+rVV10 without spin–orbit coupling or phonons, as the bare bands' conductivity masses, averaged over each edge's carriers at 300 K", "program": "The DFT code and BoltzTraP2 26.3.1", "known_error": "In our tests against HSE06 with spin–orbit coupling, r²SCAN's mean masses were 8% off for the electrons of 12 semiconductors and 13% off for the holes of nine, which were mostly too light."}, "notes": ["A carrier's mass is the harmonic mean over directions.", "The distance to the next band is the least at one k-point, among the states within 0.1 eV of the edge.", "Spin–orbit coupling on its heavy atoms can change the masses markedly.", "Coordinates of k are in the reciprocal axes of the conventional cell.", "The remaining notes are on the crystal's structure and ground state.", "The gap in r²SCAN+rVV10 is typically 20 to 30% too narrow, by our tests.", "With spin–orbit coupling a gap in r²SCAN+rVV10 is usually too narrow, so it needn't be nearer the real one than the gap without."], "structure": {"cell": {"a": 4.311, "b": 6.395, "c": 8.932}, "sites": [["Rb", "1a", 0, 0, 0], ["Rb", "1c", 0, 0, 0.5], ["Rb", "2t", 0.5, 0.5, 0.284], ["Au", "1e", 0, 0.5, 0], ["H", "1g", 0, 0.5, 0.5], ["H", "2s", 0.5, 0, 0.263]], "relaxed_in": "r²SCAN+rVV10", "starting_structure": "a calculated one from the Alexandria database"}, "values": {"electron_mass_mₑ": 0.42, "electron_masses_by_direction_mₑ": {"along a": 0.23, "along b": 0.65, "along c": 0.86}, "electron_density_of_states_mass_mₑ": 0.48, "effective_density_of_conduction_states_at_300_K_per_cm3": 8.5e+18, "conduction_bottom_at": "zone-boundary point k = (0.5, 0.5, 0)", "distance_to_the_next_conduction_band_eV": 0.54, "hole_mass_mₑ": 1.3, "hole_masses_by_direction_mₑ": {"along a": 0.92, "along b": 1.4, "along c": 2.2}, "hole_density_of_states_mass_mₑ": 1.5, "effective_density_of_valence_states_at_300_K_per_cm3": 4.6e+19, "valence_top_at": "zone-boundary point k = (0.5, 0.5, 0)", "distance_to_the_next_valence_band_eV": 0.12}, "ground_state": {"method": "r²SCAN+rVV10", "program": "dft", "energy_above_hull_meV_per_atom": 63, "magnetic_order": "none"}, "run_times": {"this_property": ["r²SCAN+rVV10 single point with band energies (8 atoms, 36 k-points, bands at 48 k-points): 11 s on 4 vCPUs (Intel Xeon).", "r²SCAN+rVV10 single point with band energies, 5 runs (8 atoms, 36 k-points): from 8 s (bands at 217 k-points) to 9 s (bands at 320 k-points) on 16 vCPUs (Intel Xeon), summing to 42 s.", "BoltzTraP2, band interpolation and Boltzmann transport (8 atoms, 5 bands, 696 irreducible k-points): 15 s on 4 vCPUs (AMD EPYC).", "Together these used 13 vCPU-minutes."]}}